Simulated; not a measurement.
{"formula": "CoTe2", "space_group": "P-3m1", "property": "phonon-limited electrical resistivity", "method": {"name": "Harmonic phonons and their coupling to the electrons by linear response in r²SCAN, without spin–orbit coupling, and then the Boltzmann equation, whose result our own script scales to the converged plasma energy", "program": "dft", "known_error": "In our tests it gave 0.35 to 1.6 times the measured resistivities of 37 compounds, and typically 0.85 times."}, "notes": ["The mesh of phonons stands for a supercell 11 Å wide. The electrons' smearing of 0.4 eV, with which the phonons were calculated, can hide a weak charge-density wave. For the sums over the Fermi surface, the phonons and their coupling were interpolated onto a much denser mesh.", "The resistivity that is given without an axis is the inverse of the conductivity's mean over directions, the mean free path is a mean too, and the plasma energy a root mean square.", "In our tests on 20 superconductors, λ in r²SCAN was typically 1.5 times the value inferred from experiment.", "The remaining notes are on the crystal's structure and ground state.", "A real form can lie above another if it is made at high pressure or temperature. DFT can also misrank two forms, as r²SCAN puts rutile above anatase, and hcp Co above bcc."], "caution": "Some of these results are doubtful; see the notes after them.", "structure": {"cell": {"a": 3.748, "c": 5.542}, "sites": [["Co", "1a", 0, 0, 0], ["Te", "2d", "1/3", "2/3", 0.2382]], "relaxed_in": "r²SCAN+rVV10", "starting_structure": "a calculated one from the Materials Project"}, "values": {"resistivity_300K_microohm_cm": 27, "resistivity_by_axis_300K_microohm_cm": {"a": 22, "c": 52}, "resistivity_rise_300K_percent_per_K": 0.35, "resistivity_77K_microohm_cm": 4.9, "resistivity_of_8nm_wire_along_best_of_three_axes_300K_microohm_cm": 36, "current_weighted_mean_free_path_300K_nm": 6.6, "drude_lifetime_300K_fs": 9.3, "electronic_thermal_conductivity_by_wiedemann_franz_300K_W_per_m_K": 27, "plasma_energy_eV": 4.4, "plasma_energy_by_axis_eV": {"a": 4.9, "c": 3.2}, "root_mean_square_fermi_speed_1e6_m_per_s": 0.62, "states_of_both_spins_at_fermi_level_per_eV_per_atom": 0.45, "electron_phonon_coupling_lambda": 0.5, "transport_electron_phonon_coupling": 0.48, "phonon_energy_below_which_half_of_the_transport_coupling_lies_meV": 11, "phonon_energy_below_which_half_of_the_resistivity_at_77K_lies_meV": 9.3}, "ground_state": {"method": "r²SCAN+rVV10", "program": "dft", "energy_above_hull_meV_per_atom": 21, "magnetic_order": "none"}, "notes_on_the_results": {"notes": ["The values aren't for the structure given, but for the one to which it relaxes again in r²SCAN without dispersion forces, where its volume is 3.1% larger.", "In μΩ cm, the resistivity is 1207 times the transport coupling, λ_tr, over the square of the plasma energy in eV, times 0.97 for how fully 300 K excites the phonons, and times 0.94 for the rest: the current favours the states that scatter least, and the bands change within kT of the Fermi level. The rise with temperature and the value at 77 K are by Ziman's formula, which at 77 K lay 10 to 80% above the full Boltzmann equation in our tests.", "The wire is a square one along a, the best of three directions at right angles, whose walls scatter every electron diffusely. Wires in other directions may differ: in our two tests on cubic metals, they gave up to 7% more in NiAl, and about twice as much in ReO₃.", "The mean free path isn't scaled to the converged plasma energy, and its convergence with the mesh for the Fermi surface wasn't checked. With an eighth of the points on the mesh for the Fermi surface, the resistivity comes out 2% lower, and changes by up to 3% along single directions, and the wire's differs by 1%. The full mesh's density of states is within 3% of the converged one. The phonons' own mesh wasn't refined. At q = (0.5, 0, 0) and q = (0.5, 0, 0.5) in the reciprocal axes of the cell that is given, where a distortion would double the primitive cell, the phonons are merely interpolated, so an instability there could be missed.", "The remaining notes are on the crystal's structure and ground state.", "The crystal lies 21 meV per atom above another structure of this formula, a measured one (COD 1011357) in space group Pnnm."]}, "run_times": {"this_property": ["r²SCAN single point (3 atoms, 144 k-points): 3 s on 4 vCPUs (Intel Xeon 6975P-C).", "r²SCAN relaxation, 2 runs (3 atoms): 14 s (700 k-points, 6 steps) and 34 s (3,600 k-points, 5 steps) on 4 vCPUs (Intel Xeon).", "r²SCAN DFPT electron–phonon coupling with its ground state, Boltzmann resistivity and Eliashberg equations (3 atoms, 486 k-points, 18-point q-mesh, 9,216-point fine k- and q-mesh): 4.9 min on 16 vCPUs (AMD EPYC).", "Together these used 82 vCPU-minutes."]}}